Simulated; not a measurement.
{"formula": "Fe2TiO4", "space_group": "C2/c", "property": "phonon spectrum", "method": {"name": "harmonic phonons by finite displacements in r²SCAN+U", "program": "The DFT code for the forces and phonopy 4.13 for the interpolation, with our own scripts for the force constants and sums", "known_error": "In our tests of r²SCAN on magnetic insulators, mostly with a U, the highest optical frequency at Γ, without any longitudinal shift, was typically 1% from the measured one and at worst 35% (17 crystals), and the entropy, which lacks the spins' part, up to 22% too low (4)."}, "notes": ["The force constants are from frozen waves at 6 distinct wavevectors, on a superlattice that is at least 12 Å across.", "The LO–TO splitting is from Born charges and ε∞ found by perturbation theory with PBEsol+U, on the crystal as relaxed in PBEsol+U, with a U of 3.5 eV on Fe, so the longitudinal modes and the highest frequency are less sure than the rest.", "The optical frequencies at Γ are without the shift of the longitudinal modes.", "The sums over the modes are given whether or not the crystal survives to each temperature, and leave out anharmonicity, thermal expansion and the spins' part.", "The forces are those of its calculated ferrimagnetic order at 0 K.", "An instability between the calculated wavevectors could be missed, as could a weak one to a uniform strain.", "The Debye temperature is that of a Debye spectrum with the same mean frequency, and can lie far from the usual one, which rests on the sound waves.", "The dispersion's lines are in the reciprocal axes of the conventional cell, and run from Γ up to the wave that doubles the primitive cell. A point with * is interpolated, which is least sure for the lowest branches, and can make a real mode imaginary. At ζ = 0 the longitudinal modes have their shift for that direction.", "Wavevectors q are in the reciprocal axes of the conventional cell.", "The remaining notes are on the crystal's structure and ground state.", "In our tests on oxides, the gap in r²SCAN with a U missed measured ones by 0.5 eV on average, and was about as often too wide as too narrow.", "r²SCAN+U can choose the wrong magnetic order, or give one to a crystal that really has none."], "caution": "The crystal's structure or ground state is in some doubt; see the notes after the results.", "structure": {"cell": {"a": 10.361, "b": 6.146, "c": 10.282, "beta": 106.91}, "sites": [["Fe", "4a", 0, 0, 0], ["Fe", "4c", 0.25, 0.25, 0], ["Fe", "8f", 0.1842, 0.2514, 0.3078], ["Ti", "4b", 0, 0.5, 0], ["Ti", "4e", 0, 0.7635, 0.25], ["O", "8f", 0.1083, 0.2592, 0.1032], ["O", "8f", 0.1094, 0.4828, 0.8736], ["O", "8f", 0.1114, 0.2752, 0.6215], ["O", "8f", 0.1178, 0.0326, 0.8598]], "relaxed_in": "r²SCAN+U (U = 2.5 eV on Fe and 1.4 eV on Ti)", "starting_structure": "a calculated one from the Materials Project"}, "values": {"has_imaginary_modes": false, "highest_frequency_cm-1": 691, "optical_frequencies_at_gamma_cm-1": [70, 73, 81, 82, 100, 106, 111, 120, 123, 125, 143, 148, 151, 156, 169, 170, 171, 177, 179, 189, 190, 192, 217, 243, 246, 249, 254, 273, 280, 281, 281, 282, 289, 290, 290, 312, 320, 320, 327, 331, 334, 345, 354, 365, 374, 379, 380, 383, 383, 395, 401, 401, 428, 432, 432, 432, 446, 451, 451, 453, 469, 472, 473, 482, 482, 489, 493, 497, 505, 525, 538, 541, 542, 562, 626, 631, 632, 633, 655, 668, 673], "highest_longitudinal_frequency_at_gamma_cm-1": 687, "frequencies_at_zone_boundary_cm-1": {"q = (0, 0, 1/2)": [45, 45, 55, 55, 81, 81, 102, 102, 110, 110, 125, 125, 138, 138, 146, 146, 162, 162, 171, 171, 176, 176, 182, 182, 208, 208, 231, 231, 258, 258, 277, 277, 282, 282, 293, 293, 301, 301, 319, 319, 325, 325, 352, 352, 359, 359, 370, 370, 382, 382, 389, 389, 411, 411, 423, 423, 428, 428, 445, 445, 447, 447, 457, 457, 478, 478, 486, 486, 498, 498, 504, 504, 542, 542, 554, 554, 618, 618, 636, 636, 661, 661, 670, 670], "q = (1, 0, 0)": [57, 79, 92, 98, 103, 104, 110, 114, 115, 125, 129, 134, 137, 143, 148, 156, 164, 165, 167, 169, 193, 199, 209, 213, 220, 226, 228, 244, 245, 264, 265, 273, 273, 288, 289, 289, 289, 312, 315, 321, 324, 333, 340, 341, 346, 352, 354, 369, 376, 380, 385, 392, 392, 399, 409, 409, 411, 424, 426, 446, 461, 462, 471, 472, 474, 491, 497, 502, 502, 511, 515, 518, 538, 544, 544, 567, 571, 591, 626, 632, 656, 657, 672, 691], "q = (1/2, 1/2, 0)": [65, 74, 83, 89, 95, 100, 105, 115, 118, 127, 127, 138, 142, 148, 148, 160, 161, 167, 177, 184, 197, 202, 203, 206, 216, 224, 239, 246, 254, 262, 266, 268, 270, 281, 288, 291, 295, 300, 305, 316, 318, 320, 338, 344, 345, 347, 358, 367, 386, 387, 392, 394, 400, 407, 408, 414, 419, 422, 435, 438, 442, 451, 465, 465, 476, 483, 486, 492, 499, 511, 512, 529, 535, 550, 561, 567, 586, 612, 618, 630, 654, 657, 676, 683], "q = (1/2, 1/2, 1/2)": [69, 78, 79, 87, 90, 100, 104, 106, 113, 119, 130, 140, 147, 150, 154, 154, 161, 175, 180, 188, 192, 205, 208, 212, 221, 231, 241, 243, 254, 255, 257, 271, 277, 278, 284, 292, 297, 301, 304, 317, 327, 333, 334, 341, 349, 352, 354, 371, 374, 377, 381, 391, 399, 403, 410, 418, 424, 431, 436, 441, 443, 453, 462, 463, 468, 481, 484, 494, 504, 510, 518, 528, 532, 542, 562, 566, 597, 611, 618, 622, 650, 657, 677, 688], "q = (1, 0, 1/2)": [86, 86, 93, 93, 102, 102, 114, 114, 130, 130, 138, 138, 140, 140, 146, 146, 155, 155, 169, 169, 194, 194, 200, 200, 217, 217, 238, 238, 257, 257, 281, 281, 286, 286, 290, 290, 299, 299, 320, 320, 330, 330, 343, 343, 350, 350, 367, 367, 378, 378, 384, 384, 390, 390, 412, 412, 420, 420, 438, 438, 466, 466, 470, 470, 478, 478, 493, 493, 508, 508, 519, 519, 536, 536, 558, 558, 579, 579, 641, 641, 663, 663, 668, 668]}, "dispersion_cm-1": {"(ζ, 0, 0)": {"ζ = 0": [0, 0, 0, 70, 73, 82, 95, 105, 106, 111, 123, 125, 125, 143, 148, 152, 158, 170, 171, 172, 177, 179, 189, 190, 192, 217, 243, 246, 250, 254, 275, 280, 281, 281, 287, 290, 290, 312, 319, 320, 320, 327, 331, 342, 348, 354, 365, 374, 379, 380, 383, 392, 395, 401, 407, 428, 431, 432, 433, 447, 451, 451, 463, 469, 472, 473, 482, 489, 490, 493, 497, 525, 538, 541, 542, 556, 606, 631, 632, 633, 655, 668, 673, 676], "ζ = 1/2*": [38, 53, 86, 87, 94, 105, 111, 115, 117, 119, 122, 127, 132, 135, 141, 152, 152, 157, 163, 176, 178, 187, 193, 194, 202, 235, 239, 241, 260, 260, 266, 274, 281, 283, 285, 290, 301, 308, 312, 317, 330, 330, 339, 344, 351, 353, 356, 366, 375, 377, 382, 390, 399, 406, 412, 412, 422, 425, 435, 442, 452, 459, 469, 472, 477, 480, 488, 492, 494, 504, 505, 527, 532, 545, 547, 558, 589, 608, 631, 632, 656, 662, 672, 685], "ζ = 1": [57, 79, 92, 98, 103, 104, 110, 114, 115, 125, 129, 134, 137, 143, 148, 156, 164, 165, 167, 169, 193, 199, 209, 213, 220, 226, 228, 244, 245, 264, 265, 273, 273, 288, 289, 289, 289, 312, 315, 321, 324, 333, 340, 341, 346, 352, 354, 369, 376, 380, 385, 392, 392, 399, 409, 409, 411, 424, 426, 446, 461, 462, 471, 472, 474, 491, 497, 502, 502, 511, 515, 518, 538, 544, 544, 567, 571, 591, 626, 632, 656, 657, 672, 691]}, "(0, ζ, 0)": {"ζ = 0": [0, 0, 0, 70, 73, 81, 82, 100, 106, 111, 120, 123, 125, 143, 148, 151, 156, 169, 170, 171, 177, 179, 189, 190, 193, 217, 243, 247, 249, 254, 273, 280, 281, 282, 283, 289, 290, 302, 312, 320, 324, 327, 334, 345, 349, 359, 365, 374, 379, 380, 383, 395, 401, 401, 413, 428, 432, 433, 438, 446, 451, 453, 469, 469, 472, 476, 482, 482, 493, 497, 505, 525, 537, 541, 542, 562, 606, 626, 631, 632, 639, 668, 673, 687], "ζ = 1/2*": [64, 72, 92, 93, 102, 103, 108, 113, 116, 123, 132, 137, 143, 151, 154, 155, 160, 169, 173, 176, 184, 191, 202, 214, 226, 232, 237, 245, 252, 256, 259, 273, 276, 286, 289, 295, 297, 302, 306, 308, 312, 326, 330, 342, 343, 351, 356, 378, 382, 388, 390, 391, 401, 407, 408, 418, 418, 424, 434, 435, 443, 459, 460, 463, 471, 486, 489, 491, 499, 510, 511, 528, 540, 545, 561, 569, 589, 612, 617, 630, 654, 659, 673, 683], "ζ = 1": [57, 79, 92, 98, 103, 104, 110, 114, 115, 125, 129, 134, 137, 143, 148, 156, 164, 165, 167, 169, 193, 199, 209, 213, 220, 226, 228, 244, 245, 264, 265, 273, 273, 288, 289, 289, 289, 312, 315, 321, 324, 333, 340, 341, 346, 352, 354, 369, 376, 380, 385, 392, 392, 399, 409, 409, 411, 424, 426, 446, 461, 462, 471, 472, 474, 491, 497, 502, 502, 511, 515, 518, 538, 544, 544, 567, 571, 591, 626, 632, 656, 657, 672, 691]}, "(0, 0, ζ)": {"ζ = 0": [0, 0, 0, 70, 73, 82, 83, 101, 106, 111, 123, 123, 125, 143, 148, 154, 165, 170, 171, 177, 179, 180, 189, 190, 192, 217, 243, 246, 254, 273, 273, 280, 281, 281, 289, 290, 290, 312, 316, 320, 320, 327, 331, 343, 354, 365, 374, 379, 380, 380, 383, 395, 398, 401, 428, 428, 431, 432, 434, 451, 451, 451, 469, 472, 472, 473, 482, 489, 489, 493, 497, 525, 538, 541, 542, 557, 611, 631, 632, 633, 649, 655, 668, 673], "ζ = 1/4*": [24, 29, 61, 61, 75, 77, 83, 100, 106, 116, 123, 126, 129, 142, 144, 156, 158, 167, 170, 176, 176, 181, 184, 194, 200, 211, 220, 247, 263, 265, 273, 278, 280, 285, 286, 292, 302, 307, 313, 317, 325, 328, 340, 349, 356, 362, 373, 375, 380, 382, 386, 390, 404, 406, 424, 427, 429, 432, 438, 449, 450, 450, 459, 464, 475, 477, 486, 487, 490, 497, 500, 516, 541, 542, 546, 557, 613, 623, 633, 638, 654, 657, 670, 672], "ζ = 1/2": [45, 45, 55, 55, 81, 81, 102, 102, 110, 110, 125, 125, 138, 138, 146, 146, 162, 162, 171, 171, 176, 176, 182, 182, 208, 208, 231, 231, 258, 258, 277, 277, 282, 282, 293, 293, 301, 301, 319, 319, 325, 325, 352, 352, 359, 359, 370, 370, 382, 382, 389, 389, 411, 411, 423, 423, 428, 428, 445, 445, 447, 447, 457, 457, 478, 478, 486, 486, 498, 498, 504, 504, 542, 542, 554, 554, 618, 618, 636, 636, 661, 661, 670, 670]}}, "density_of_states": {"bin_width_cm-1": 40, "percent_of_modes": [0, 3, 8, 9, 7, 5, 7, 9, 8, 8, 8, 7, 7, 5, 3, 3, 5, 1]}, "mean_frequency_cm-1": 338, "mean_frequency_by_element_cm-1": {"Fe": 191, "Ti": 287, "O": 424}, "debye_temperature_of_the_mean_frequency_K": 648, "widest_gap_cm-1": 0, "zero_point_energy_meV_per_atom": 62.8, "vibrational_free_energy_meV_per_atom": {"50 K": 63, "100 K": 61, "200 K": 52, "298 K": 36, "600 K": -52, "1000 K": -224}, "vibrational_entropy_J_per_K_mol_atoms": {"50 K": 1.1, "100 K": 4.6, "200 K": 12.6, "298 K": 19.7, "600 K": 34.9, "1000 K": 47.1}, "isochoric_heat_capacity_J_per_K_mol_atoms": {"50 K": 2.7, "100 K": 7.7, "200 K": 15.6, "298 K": 19.6, "600 K": 23.4, "1000 K": 24.3}, "isochoric_specific_heat_at_298_K_J_per_g_K": 0.614, "mean_on_site_force_constant_N_per_m": {"Fe": 153, "Ti": 303, "O": 187}, "rms_displacement_along_one_axis_at_298_K_Å": {"Fe": 0.087, "Ti": 0.079, "O": 0.079}, "rms_displacement_along_one_axis_at_0_K_Å": {"Fe": 0.045, "Ti": 0.042, "O": 0.055}, "rms_displacement_by_axis_at_298_K_Å": {"Fe": {"a": 0.092, "b": 0.079, "c": 0.095}, "Ti": {"a": 0.086, "b": 0.075, "c": 0.075}, "O": {"a": 0.08, "b": 0.078, "c": 0.08}}}, "measured": ["Measured on Fe2TiO4 (titanomagnetite, Fd-3m): heat capacity 142.3 J/(mol K) (298 K).", "Measured on Fe2TiO4 (titanomagnetite, Fd-3m): heat capacity 20.33 J/(K·mol of atoms) (298 K).", "Measured on Fe2TiO4 (alloy, Fd-3m): highest zone-centre phonon 679 cm⁻¹ (Raman).", "Measured on Fe2TiO4 (ulvöspinel, inverse spinel, Fd-3m): standard entropy 40.36 cal/(mol K) (298 K).", "Measured on Fe2TiO4 (ulvöspinel, Fd-3m): standard entropy 40.36 cal/(mol K), or 24.12 J/(K·mol of atoms) (298.15 K).", "Measured on Fe2TiO4 (ulvöspinel, Fd-3m): standard entropy 40.36 cal/(mol K) (298.15 K)."], "ground_state": {"method": "r²SCAN+U", "program": "dft", "energy_above_hull_meV_per_atom": 9, "magnetic_order": "ferrimagnetic"}, "notes_on_the_results": {"notes": ["The zone's boundary is listed only where a wave doubles the cell. The softest mode there has 57% of its kinetic energy on Fe, 23% on O and 20% on Ti, and moves the atoms mostly along a. Fe moves furthest.", "The spectrum has no gap wider than 6 cm⁻¹.", "The remaining notes are on the crystal's structure and ground state.", "The lowest calculated mixture of competing phases rests on the fitted energy of Fe, with which that metal's compounds are usually off by 0.1 eV for each of its atoms, and seldom by over 0.3. Alloys and other metal-rich compounds of Fe are left out in r²SCAN+U, and one of them might lower the mixture."]}, "run_times": {"this_property": ["r²SCAN+U single point, 207 runs (spin-polarised): from 60 s (28 atoms, 120 k-points) to 17 min (56 atoms, 60 k-points) on 16 vCPUs, summing to 21 h.", "PBEsol+U single point, 2 runs (28 atoms, 36 k-points, spin-polarised): 43 to 58 s each on 4 vCPUs (Intel Xeon).", "PBEsol+U single point (28 atoms, 120 k-points, spin-polarised): 34 s on 16 vCPUs (Intel Xeon).", "PBEsol+U search for the lowest filling of the orbitals (28 atoms, 15 k-points, spin-polarised, light settings): 4.0 min on 4 vCPUs (Intel Xeon).", "PBEsol+U relaxation (28 atoms, 36 k-points, spin-polarised, 6 steps): 22 s on 16 vCPUs (Intel Xeon).", "PBEsol+U single point with band energies, 3 runs (28 atoms, 120 k-points, spin-polarised): from 31 s (bands at 15 k-points) to 80 s (bands at 53 k-points) on 16 vCPUs (Intel Xeon), summing to 2.7 min.", "PBEsol+U DFPT permittivity and Born charges with their ground state (28 atoms, 75 k-points, further k-points of its own for the field's response, spin-polarised): 8.5 min on 16 vCPUs (Intel Xeon).", "phonopy, phonon spectrum and thermal properties from given force constants (28 atoms): 10 s on 4 vCPUs (AMD EPYC).", "phonopy, phonon density of states from given force constants (28 atoms): 5 s on 4 vCPUs (AMD EPYC).", "phonopy, phonon dispersion from given force constants (28 atoms): 1 s on 4 vCPUs (AMD EPYC).", "Together these used 340 vCPU-hours."]}}